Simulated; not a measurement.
{"formula": "Ba4Zn6F19", "space_group": "I23", "property": "relaxed structure and formation energy", "method": {"name": "r²SCAN", "program": "dft", "known_error": "On oxides and halides in our tests, it missed measured formation enthalpies by 0.07 eV per atom and volumes by 1% on average. Its competing phases and elements may have used any of our builds. Put on one zero, their energies agreed within 0.13 meV per atom in nine of ten, but about one magnetic run in fifty ended in another state."}, "notes": ["A learned potential took the relaxation's first steps, and DFT finished it. No distortion of lower symmetry was looked for, except any that an order of spins or orbitals brings, so the crystal may be unstable against one.", "The hull is built from a list of measured and predicted phases of these elements, in the same method. Most of those were relaxed by a learned potential and then loosely by DFT, which in a few left the potential's cell as it was.", "The states at the Fermi level are averaged over about 0.1 eV.", "A label such as F1 counts that element's sites, in the structure's order.", "The formation energy is relative to bcc Ba, hcp Zn and F₂ molecules.", "Our list of phases has no other structure of this formula, so none was compared."], "caution": "Some of these results are doubtful; see the notes after them.", "structure": {"cell": {"a": 9.47}, "sites": [["Ba", "8c", 0.1659, 0.1659, 0.1659], ["Zn", "12e", 0.1609, 0.5, 0], ["F", "2a", 0, 0, 0], ["F", "12d", 0.3494, 0, 0], ["F", "24f", 0.0423, 0.2887, 0.6717]], "relaxed_in": "r²SCAN", "before_relaxation": {"source": "a calculated one from the Alexandria database", "space_group": "I23", "cell": {"a": 9.624}, "sites": [["Ba", "8c", 0.1659, 0.1659, 0.1659], ["Zn", "12e", 0.1605, 0.5, 0], ["F", "2a", 0, 0, 0], ["F", "12d", 0.3478, 0, 0], ["F", "24f", 0.0429, 0.2884, 0.6721]]}}, "values": {"formation_energy_eV_per_atom": -3.158, "energy_above_hull_meV_per_atom": 72, "cohesive_energy_eV_per_atom": 4.32, "band_gap_eV": 0.0, "states_at_fermi_level_per_eV_per_atom": 0.07, "unenhanced_sommerfeld_coefficient_mJ_per_K2_per_mol_of_atoms": 0.17, "density_g_per_cm3": 5.09, "volume_Å3_per_atom": 14.64, "magnetic_order": "none", "dimensions_of_bonding": 3, "is_polar": false, "nearest_neighbours_Å": {"Zn–F": 2.04, "Ba–F": 2.72}, "neighbours": {"Ba": "10 F at 2.72 to 2.82 Å", "Zn": "6 F (2 at 2.04, 2 at 2.07 and 2 at 2.09 Å) [ZnF₆ octahedron, angles 84 to 108°]", "F1": "4 Ba at 2.72 Å", "F2": "2 Zn at 2.09 Å (94° apart) and 2 Ba at 2.82 Å", "F3": "2 Zn at 2.04 and 2.07 Å (120° apart) and 2 Ba at 2.76 and 2.80 Å"}, "shortest_distances_of_other_pairs_Å": {"Zn–Zn": 3.05, "Ba–Zn": 3.53}, "lowest_mixture_of_other_formulas": [{"formula": "Ba2Zn3F10", "space_group": "C2/m", "share_of_atoms": 0.647, "formation_energy_eV_per_atom": -3.253, "structure_is_from": "the Materials Project"}, {"formula": "Ba6Zn7F26", "space_group": "C2/m", "share_of_atoms": 0.336, "formation_energy_eV_per_atom": -3.351, "structure_is_from": "the Materials Project"}, {"formula": "Zn", "share_of_atoms": 0.017}], "energy_above_that_mixture_meV_per_atom": 72}, "notes_on_the_results": {"notes": ["Through its 10 F, Ba shares faces with 3 Zn, edges with 3 Ba and 3 Zn, and corners with 6 Ba and 3 Zn. Through its 6 F, Zn shares faces with 2 Ba, edges with 2 Ba and 1 Zn, and corners with 2 Ba and 4 Zn (Zn–F–Zn 120°).", "No lower state came from starting with parallel spins.", "Its Fermi level lies about 1.0 eV above a gap of about 5.2 eV, with 1 electron between them for every 29 atoms.", "In our runs, under 1% of the halogen-rich crystals that began from a measured structure were metals without moments. So the real crystal may distort, split its valences or take moments, and have a gap, though HSE06 seldom opened one in such a metal's own structure."]}, "run_times": {"relaxation_and_ground_state": ["The learned potential PET-MAD, first guess at the structure, which DFT may not use (29 atoms): 14 s on 4 vCPUs (Intel Xeon).", "r²SCAN single point, 2 runs (29 atoms): 13 s (4×4×4 k-mesh, light settings) and 25 s (3×3×3 k-mesh, spin-polarised) on 4 vCPUs (AMD EPYC).", "r²SCAN single point, 4 runs (29 atoms): from 9 s (4×4×4 k-mesh, spin-polarised, light settings) to 23 s (6×6×6 k-mesh, spin-polarised) on 16 vCPUs (AMD EPYC), summing to 57 s.", "r²SCAN relaxation (29 atoms, 5×5×5 k-mesh, 5 steps): 18 s on 16 vCPUs (AMD EPYC).", "r²SCAN single point with band energies (29 atoms, 5×5×5 k-mesh, bands at 35 k-points): 20 s on 16 vCPUs (AMD EPYC).", "Together these used 29 vCPU-minutes."]}}